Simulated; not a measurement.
{"formula": "LiMn2TiO6", "space_group": "P1", "property": "relaxed structure and formation energy", "method": {"name": "r²SCAN+U (U = 1.7 eV on Mn and 1.4 eV on Ti)", "program": "dft", "known_error": "On oxides and halides with a U in our tests, it missed measured formation enthalpies by 0.03 eV per atom and volumes by 1% on average. Its competing phases and elements may have used any of our builds. Put on one zero, their energies agreed within 0.13 meV per atom in nine of ten, but about one magnetic run in fifty ended in another state."}, "notes": ["A learned potential took the relaxation's first steps, and DFT finished it. No distortion of lower symmetry was looked for, except any that an order of spins or orbitals brings, so the crystal may be unstable against one.", "The hull is built from a list of measured and predicted phases of these elements, in the same method. Most of those were relaxed by a learned potential and then loosely by DFT, which in a few left the potential's cell as it was.", "The energies of the metals with a U, and of O₂, F₂ and Cl₂, each have a shift that is fitted to measured formation enthalpies.", "A label such as Mn1 counts that element's sites, in the structure's order.", "The formation energy is relative to bcc Li, Mn's fitted energy, Ti's fitted energy and O₂'s fitted energy.", "Our list of phases has no other structure of this formula, so none was compared.", "In our tests on oxides, the gap in r²SCAN with a U missed measured ones by 0.5 eV on average, and was about as often too wide as too narrow.", "r²SCAN+U can choose the wrong magnetic order, or give one to a crystal that really has none."], "caution": "Some of these results are doubtful; see the notes after them.", "structure": {"cell": {"a": 4.897, "b": 4.997, "c": 5.248, "alpha": 64.1, "beta": 89.55, "gamma": 61.24}, "sites": [["Li", "1a", 0, 0, 0], ["Mn", "1a", 0.2227, 0.5559, 0.6395], ["Mn", "1a", 0.7334, 0.543, 0.1505], ["Ti", "1a", 0.5187, 0.9612, 0.5451], ["O", "1a", 0.1495, 0.0235, 0.3754], ["O", "1a", 0.3307, 0.0944, 0.8357], ["O", "1a", 0.4658, 0.4118, 0.3772], ["O", "1a", 0.5899, 0.481, 0.8477], ["O", "1a", 0.8339, 0.7238, 0.3716], ["O", "1a", 0.9413, 0.7207, 0.854]], "relaxed_in": "r²SCAN+U (U = 1.7 eV on Mn and 1.4 eV on Ti)", "before_relaxation": {"source": "a calculated one from the Alexandria database", "space_group": "P1", "cell": {"a": 4.975, "b": 5.064, "c": 5.333, "alpha": 64.09, "beta": 89.63, "gamma": 61.11}, "sites": [["Li", "1a", 0, 0, 0], ["Mn", "1a", 0.2217, 0.5568, 0.6396], ["Mn", "1a", 0.7296, 0.547, 0.1483], ["Ti", "1a", 0.516, 0.9638, 0.5428], ["O", "1a", 0.1499, 0.0258, 0.3739], ["O", "1a", 0.3339, 0.089, 0.8361], ["O", "1a", 0.4626, 0.4108, 0.3751], ["O", "1a", 0.592, 0.4815, 0.8455], ["O", "1a", 0.8296, 0.7275, 0.3717], ["O", "1a", 0.9381, 0.7243, 0.852]]}}, "values": {"formation_energy_eV_per_atom": -2.388, "energy_above_hull_meV_per_atom": 54, "band_gap_eV": 0.31, "gap_is_direct": false, "least_direct_gap_eV": 0.67, "density_g_per_cm3": 4.42, "volume_Å3_per_atom": 9.79, "magnetic_order": "ferromagnetic", "kind_of_order_is_decided_in_this_method": true, "net_moment_μB_per_formula_unit": 7.0, "dimensions_of_bonding": 3, "is_polar": true, "nearest_neighbours_Å": {"Ti–O": 1.84, "Mn–O": 1.85, "Li–O": 1.99}, "neighbours": {"Li": "6 O at 1.99 to 2.51 Å [LiO₆ octahedron, uneven bonds, angles 69 to 111°]", "Mn1": "6 O at 1.85 to 1.97 Å [MnO₆ octahedron, angles 83 to 98°]", "Mn2": "6 O at 1.92 to 2.25 Å [MnO₆ octahedron, uneven bonds, angles 77 to 97°]", "Ti": "6 O at 1.84 to 2.08 Å [TiO₆ octahedron, uneven bonds, angles 75 to 107°]", "O1 and O5": "1 Ti at 1.84 to 1.94 Å, 2 Mn at 1.94 to 2.13 Å and 1 Li at 2.18 to 2.25 Å", "O2": "2 Mn at 1.85 and 2.25 Å, 1 Ti at 1.97 Å and 1 Li at 1.99 Å", "O3": "1 Ti at 1.90 Å, 2 Mn at 1.92 and 1.96 Å and 1 Li at 2.51 Å", "O4 and O6": "2 Mn at 1.88 to 1.97 Å, 1 Li at 1.99 to 2.04 Å and 1 Ti at 2.07 to 2.08 Å"}, "shortest_distances_of_other_pairs_Å": {"Mn–Ti": 2.78, "Li–Mn": 2.85, "Li–Ti": 3.47, "Mn–Mn": 3.57}, "lowest_mixture_of_other_formulas": [{"formula": "Li5Mn7O16", "space_group": "Pnnm", "share_of_atoms": 0.56, "formation_energy_eV_per_atom": -2.078, "structure_is_from": "the Materials Project"}, {"formula": "TiO2", "space_group": "I4_1/amd", "share_of_atoms": 0.3, "formation_energy_eV_per_atom": -3.301, "structure_is_from": "the Materials Project"}, {"formula": "Mn3O4", "space_group": "I4_1/amd", "share_of_atoms": 0.14, "formation_energy_eV_per_atom": -2.061}], "energy_above_that_mixture_meV_per_atom": 54}, "notes_on_the_results": {"notes": ["Through its 6 O, Li shares a face with 1 Mn, edges with 3 Mn, and corners with 3 Mn and 6 Ti. Through its 6 O, Mn1 shares a face with 1 Li, edges with 3 Ti, and corners with 3 Li and 6 Mn (Mn–O–Mn 133 to 143°). Through its 6 O, Mn2 shares a face with 1 Ti, edges with 3 Li, and corners with 6 Mn (Mn–O–Mn 133 to 143°) and 3 Ti. Through its 6 O, Ti shares a face with 1 Mn, edges with 3 Mn, and corners with 6 Li and 3 Mn.", "The TiO₂ in the mixture lies 8 meV per atom below its usual form, which is in space group P4_2/mnm (COD 9001681).", "The gap depends on the magnetic order: on the k-points of the final runs in r²SCAN+U, an order with opposed spins at +6.7 meV per Mn has a gap about 0.6 eV wider than the given order's.", "Occupations of the d shells' natural orbitals, out of 1 for each spin, with U = 1.7 eV on Mn and 1.4 eV on Ti: Mn1, majority 0.99 × 3, 0.53, 0.51 and minority 0.30, 0.29, 0.13, 0.12, 0.11; Mn2, majority 0.99 × 3, 0.95, 0.48 and minority 0.24, 0.15, 0.09, 0.07, 0.06; Ti, majority 0.30, 0.29, 0.20, 0.18, 0.16 and minority 0.30, 0.28, 0.17, 0.16, 0.14.", "The electrons with a U may settle in several states, and this is the lowest that a search found in this cell.", "The band gap is indirect, from the zone-boundary point k = (0, 0.5, 0.5) to the zone-boundary point k = (0, 0.5, 0). Both edges of the gap belong to the majority spin. The least direct gap within one spin lies at a point near k = (0, 0.33, 0.13). Here k is in the reciprocal axes of the conventional cell."]}, "run_times": {"relaxation_and_ground_state": ["The learned potential PET-OMat, first guess at the structure, which DFT may not use (10 atoms): 13 s on 4 vCPUs (AMD EPYC).", "r²SCAN+U single point, 12 runs (10 atoms, spin-polarised): from 7 s (60 k-points, light settings) to 17 s (100 k-points) on 4 vCPUs (AMD EPYC), summing to 2.2 min.", "r²SCAN+U single point, 33 runs (spin-polarised): from 6 s (10 atoms, 6×6×6 k-mesh, light settings) to 60 s (20 atoms, 224 k-points) on 16 vCPUs, summing to 9.7 min.", "r²SCAN+U search for the lowest filling of the orbitals, 2 runs (10 atoms, 3×3×3 k-mesh, spin-polarised, light settings): 8 to 13 s each on 4 vCPUs (AMD EPYC).", "r²SCAN+U relaxation, 3 runs (spin-polarised): from 15 s (10 atoms, 210 k-points, 6 steps) to 50 s (10 atoms, 210 k-points, 7 steps) on 16 vCPUs, summing to 94 s.", "r²SCAN+U single point with band energies, 3 runs (10 atoms, 448 k-points, spin-polarised): from 15 s (bands at 30 k-points) to 47 s (bands at 656 k-points) on 16 vCPUs, summing to 96 s.", "Together these used 3.6 vCPU-hours."]}}